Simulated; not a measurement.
{"material": "amorphous SiO₂/largely crystalline HfO₂ with an oxide layer of 50% V and 50% Y", "family": "dipole layers between amorphous silica and largely crystalline hafnia", "design": {"dopant": "V", "codopant": "Y", "share": 50}, "added_cations_1e14_per_cm2": {"V": 3.63, "Y": 3.63}, "method": "Learned potentials made this structure. NEP89 quenched the two films, and PET-MAD relaxed them, and then, with every mass set to 25 u, melted the middle of the stack at 5000 K, held it at 3200 K for 4.5 ps, cooled it to 1400 K in 9 ps and then to 100 K, and relaxed it. r²SCAN at 500 eV (PAW, Γ point, dipole correction) then relaxed it for up to 12 steps, towards 0.12 eV/Å. Atoms tagged 0 stayed where the potentials put them, and those tagged 2 moved as one body. The undoped stacks' and crystalline oxides' values were calculated beforehand in the DFT code, with the same PAW files. A threshold shift is the vacuum step of a blank, which is the same stack with a layer of HfO₂, less this stack's.", "check_against_measurements": "This method missed its check: for six elements, differences between mean shifts were 0.32 V off, where 0.25 was allowed and predicting no change gives 0.44. That supports a large change's direction, and not its size. The other quantities are unchecked. No measured shift was compared for V. Measured with Y alone, in other stacks: −0.14 V for 0.1 nm of its oxide, and −0.22 V for 0.7 nm (Zheng et al., IEEE Transactions on Electron Devices, 2022).", "limits": "There is no silicon channel, gate metal or fixed charge, and the layer was put at the interface by hand. The potentials have no explicit long-range electrostatics. PET-MAD's energies favour large dipoles more than r²SCAN's do, so it probably exaggerates differences between layers. The slab's free faces can set its gap. The melt's height is fixed by an assumed volume for each oxide, which the added thickness mostly repeats.", "note": "This is one small glass. Its step scatters from glass to glass by 0.6 to 1.2 V, depending on the layer, so only the mean of many is a prediction. A state's shares are as the DFT code divides it among the atoms, and another division would give other shares.", "zero_of_the_shifts": "The blank only adds HfO₂ to HfO₂, which should shift nothing, yet its vacuum step lies 0.26 ± 0.05 V from that of the stack with no layer, for an unknown cause. So the zero of these shifts is unsure by about that much, and those from the blank were mostly more negative than the measured ones. This layer's mean shift is negative from the blank and positive from the stack with no layer, so the calculation doesn't show which way it moves a threshold.", "threshold_shift_of_all_cells_V": {"mean": -0.261, "standard_error": 0.068, "cells": 127, "mean_from_the_stack_with_no_layer": 0.007}, "r2SCAN": {"vacuum_step_hafnia_less_silica_eV": -1.435, "slab_gap_eV": 1.934, "highest_filled_state_shares": {"O": 0.95, "Si": 0.0, "Hf": 0.05, "V": 0.0, "Y": 0.0}, "lowest_empty_state_shares": {"O": 0.23, "Si": 0.0, "Hf": 0.02, "V": 0.74, "Y": 0.0}, "threshold_shift_V": 0.459, "largest_force_left_eV_per_angstrom": 0.11, "dopants": {"V": {"effective_coordination_number": 4.22, "oxygen_bond_angstrom": 1.749, "share_of_its_oxygens_on_Si": 0.06, "share_of_its_oxygens_on_Hf": 0.71}, "Y": {"effective_coordination_number": 5.11, "oxygen_bond_angstrom": 2.234, "share_of_its_oxygens_on_Si": 0.42, "share_of_its_oxygens_on_Hf": 0.53}}, "Si_O_Si_bridges": 44, "oxygens_on_one_Si": 8, "O_O_bonds": 0}, "structure_from_the_learned_potentials": {"cell_angstrom": [10.5, 10.5, 30.0], "elements": "O O O O O O Si O Si Si Si O O O O O Si Si Si O O O O O O Si Si Si O O O Si O O O O Si O O O O Si O O O O Si Si O O Si Si O O Si O O O O O Si Si Si Si O O O Si O O O Si O O Hf O O Hf O Hf O O O Hf O Hf O O O O Hf O Hf Hf Hf Hf O O O O O O Hf O O O Hf O Hf O O O O Hf O O Hf Hf O O O Hf O O Hf O Hf O O O Hf Hf O O O Hf Hf O O O O Hf O O O O V O O V O O V O O O O Y O O O Y V O Y O O Y", "tags": "101110011011010001010010011000100001011110010000100011110011111001010101211122122221221112212111211211222111121122221212211221122111221221112221111111111111111111111111", "positions_angstrom": [[8.028, 2.81, 9.85], [5.072, 6.774, 6.662], [4.643, 6.84, 10.134], [7.644, 3.604, 14.535], [9.597, 8.132, 11.564], [7.881, 7.636, 6.325], [1.552, 8.604, 6.667], [7.003, 7.648, 11.122], [3.248, 5.893, 9.862], [4.148, 9.952, 6.5], [7.376, 0.486, 11.946], [3.587, 6.558, 12.866], [2.979, 3.093, 6.569], [3.408, 0.792, 13.131], [3.766, 5.393, 8.392], [9.77, 1.144, 8.757], [4.413, 2.364, 6.801], [3.108, 8.072, 12.716], [8.202, 1.289, 9.16], [3.238, 4.768, 11.032], [1.189, 4.68, 8.151], [5.832, 3.13, 6.493], [1.751, 8.26, 11.878], [2.469, 7.542, 7.532], [9.342, 5.638, 5.604], [8.101, 8.07, 12.252], [4.304, 0.155, 11.945], [9.357, 4.074, 6.05], [6.7, 7.83, 8.516], [0.802, 9.751, 7.531], [1.614, 6.36, 9.82], [0.252, 5.694, 9.012], [4.373, 0.968, 5.952], [9.897, 6.681, 8.012], [2.63, 5.498, 6.069], [7.024, 5.392, 9.855], [3.447, 0.871, 8.954], [8.18, 1.693, 12.667], [0.586, 9.82, 10.096], [4.456, 4.08, 13.283], [8.225, 4.24, 12.008], [7.42, 2.819, 6.773], [1.883, 1.278, 8.771], [1.852, 4.63, 13.373], [0.444, 3.66, 5.963], [4.423, 2.023, 8.389], [1.805, 4.212, 6.694], [0.62, 0.262, 8.77], [5.786, 0.792, 12.091], [3.784, 10.035, 8.092], [9.432, 7.019, 6.472], [6.34, 7.835, 6.939], [0.275, 10.238, 12.706], [9.69, 4.972, 9.982], [6.303, 6.9, 9.881], [0.952, 4.08, 15.926], [8.34, 2.939, 5.364], [7.462, 1.465, 7.706], [3.945, 6.635, 15.81], [3.719, 0.563, 10.506], [3.302, 4.967, 12.649], [8.213, 4.349, 10.358], [1.027, 3.637, 14.35], [3.541, 6.37, 7.117], [8.438, 3.956, 7.449], [7.699, 0.3, 10.324], [2.795, 9.296, 5.795], [8.519, 3.181, 13.217], [5.598, 9.187, 6.375], [7.724, 9.604, 12.672], [0.24, 7.899, 5.928], [0.387, 9.128, 11.55], [7.781, 3.107, 22.617], [3.342, 2.752, 18.809], [3.016, 6.435, 20.115], [6.044, 10.394, 19.933], [7.781, 10.108, 22.618], [3.942, 1.353, 23.114], [4.275, 9.038, 12.151], [1.277, 6.602, 24.21], [7.825, 1.355, 24.575], [10.309, 6.604, 22.816], [10.308, 3.104, 22.818], [7.976, 3.348, 20.442], [2.572, 4.853, 24.586], [1.278, 3.102, 24.21], [1.465, 7.856, 20.343], [0.855, 3.28, 18.649], [8.842, 1.427, 20.881], [7.824, 4.855, 24.573], [6.532, 3.102, 24.204], [7.273, 5.153, 19.127], [9.195, 4.854, 23.102], [2.173, 3.284, 20.416], [2.118, 2.702, 17.061], [7.953, 9.886, 20.411], [0.131, 1.353, 24.63], [1.24, 5.219, 20.382], [1.274, 9.383, 16.096], [5.385, 1.352, 24.636], [5.652, 0.75, 15.084], [6.992, 8.058, 19.58], [1.278, 10.102, 24.21], [0.13, 4.854, 24.632], [2.531, 6.606, 22.628], [6.179, 4.56, 16.578], [7.713, 3.244, 16.827], [8.685, 2.765, 18.591], [4.939, 1.584, 19.45], [10.307, 10.102, 22.819], [1.109, 9.976, 18.876], [3.896, 8.434, 20.748], [5.056, 10.103, 22.823], [6.531, 6.602, 24.203], [2.572, 1.356, 24.587], [5.384, 8.352, 24.635], [5.074, 8.76, 18.928], [9.195, 1.353, 23.102], [3.668, 1.309, 21.024], [2.53, 3.107, 22.627], [7.782, 6.607, 22.617], [10.344, 6.695, 20.652], [8.012, 1.254, 16.239], [2.572, 8.355, 24.584], [3.944, 8.352, 23.113], [9.236, 8.39, 21.036], [4.385, 5.313, 17.21], [5.384, 4.853, 24.635], [7.824, 8.354, 24.572], [3.677, 4.734, 20.953], [2.37, 10.064, 20.514], [10.222, 1.304, 18.993], [0.13, 8.352, 24.632], [5.056, 3.103, 22.823], [9.494, 6.7, 18.792], [6.532, 10.102, 24.204], [9.195, 8.353, 23.102], [9.177, 4.898, 21.019], [7.273, 7.002, 17.08], [6.112, 2.891, 20.23], [5.056, 6.602, 22.821], [3.942, 4.852, 23.114], [2.53, 10.109, 22.628], [4.707, 6.74, 18.784], [2.756, 8.586, 14.258], [1.162, 1.399, 20.491], [2.062, 10.181, 17.397], [3.067, 0.862, 16.557], [8.025, 7.123, 13.548], [7.7, 6.698, 18.655], [3.62, 10.344, 18.909], [6.008, 9.582, 17.282], [2.586, 7.737, 15.898], [0.728, 1.167, 17.184], [5.931, 1.903, 17.552], [3.141, 8.536, 17.388], [1.263, 6.81, 16.126], [4.286, 2.385, 14.497], [1.916, 2.291, 14.647], [10.099, 3.262, 13.69], [8.919, 10.329, 18.82], [1.59, 0.15, 14.236], [6.452, 0.575, 16.521], [3.695, 3.67, 16.248], [7.526, 5.831, 15.137], [2.603, 5.49, 18.237], [8.928, 4.801, 16.555], [0.346, 5.298, 17.629]]}, "structure_after_r2SCAN": {"cell_angstrom": [10.5, 10.5, 30.0], "elements": "O O O O O O Si O Si Si Si O O O O O Si Si Si O O O O O O Si Si Si O O O Si O O O O Si O O O O Si O O O O Si Si O O Si Si O O Si O O O O O Si Si Si Si O O O Si O O O Si O O Hf O O Hf O Hf O O O Hf O Hf O O O O Hf O Hf Hf Hf Hf O O O O O O Hf O O O Hf O Hf O O O O Hf O O Hf Hf O O O Hf O O Hf O Hf O O O Hf Hf O O O Hf Hf O O O O Hf O O O O V O O V O O V O O O O Y O O O Y V O Y O O Y", "tags": "101110011011010001010010011000100001011110010000100011110011111001010101211122122221221112212111211211222111121122221212211221122111221221112221111111111111111111111111", "positions_angstrom": [[8.012, 2.816, 9.828], [5.072, 6.774, 6.662], [4.623, 6.894, 10.103], [7.559, 3.674, 14.439], [9.588, 8.163, 11.508], [7.881, 7.636, 6.325], [1.552, 8.604, 6.667], [6.987, 7.666, 11.097], [3.239, 5.934, 9.84], [4.148, 9.952, 6.5], [7.364, 0.532, 11.916], [3.606, 6.664, 12.833], [2.979, 3.093, 6.569], [3.402, 0.926, 13.11], [3.766, 5.393, 8.392], [9.77, 1.144, 8.757], [4.413, 2.364, 6.801], [3.104, 8.169, 12.678], [8.202, 1.289, 9.16], [3.253, 4.821, 11.01], [1.189, 4.68, 8.151], [5.832, 3.13, 6.493], [1.756, 8.282, 11.82], [2.469, 7.542, 7.532], [9.342, 5.638, 5.604], [8.098, 8.127, 12.192], [4.297, 0.252, 11.947], [9.357, 4.074, 6.05], [6.7, 7.83, 8.516], [0.802, 9.751, 7.531], [1.602, 6.378, 9.803], [0.252, 5.694, 9.012], [4.373, 0.968, 5.952], [9.897, 6.681, 8.012], [2.63, 5.498, 6.069], [6.983, 5.409, 9.78], [3.447, 0.871, 8.954], [8.166, 1.753, 12.614], [0.594, 9.821, 10.076], [4.399, 4.184, 13.281], [8.092, 4.312, 11.93], [7.42, 2.819, 6.773], [1.883, 1.278, 8.771], [1.773, 4.827, 13.246], [0.444, 3.66, 5.963], [4.423, 2.023, 8.389], [1.805, 4.212, 6.694], [0.62, 0.262, 8.77], [5.787, 0.865, 12.026], [3.784, 10.035, 8.092], [9.432, 7.019, 6.472], [6.34, 7.835, 6.939], [0.266, 10.261, 12.662], [9.667, 4.97, 9.959], [6.28, 6.916, 9.86], [0.78, 4.295, 15.751], [8.34, 2.939, 5.364], [7.462, 1.465, 7.706], [3.897, 6.856, 15.753], [3.693, 0.601, 10.506], [3.274, 5.082, 12.613], [8.168, 4.374, 10.288], [0.93, 3.829, 14.19], [3.541, 6.37, 7.117], [8.438, 3.956, 7.449], [7.702, 0.296, 10.31], [2.795, 9.296, 5.795], [8.438, 3.267, 13.122], [5.598, 9.187, 6.375], [7.716, 9.652, 12.643], [0.24, 7.899, 5.928], [0.388, 9.143, 11.522], [7.586, 3.399, 22.396], [3.195, 3.028, 18.605], [2.824, 6.717, 19.927], [5.865, 10.653, 19.699], [7.586, 10.4, 22.397], [3.748, 1.645, 22.894], [4.28, 9.137, 12.145], [1.082, 6.894, 23.989], [7.63, 1.647, 24.354], [10.114, 6.896, 22.595], [10.113, 3.396, 22.597], [7.796, 3.628, 20.236], [2.377, 5.145, 24.365], [1.083, 3.394, 23.989], [1.276, 8.133, 20.15], [0.689, 3.533, 18.442], [8.66, 1.693, 20.675], [7.63, 5.146, 24.352], [6.337, 3.393, 23.984], [7.069, 5.426, 18.987], [9.0, 5.145, 22.881], [2.003, 3.58, 20.195], [1.964, 2.95, 16.87], [7.773, 10.174, 20.199], [-0.064, 1.644, 24.41], [1.042, 5.502, 20.158], [1.234, 9.551, 15.984], [5.19, 1.644, 24.415], [5.668, 0.851, 14.86], [6.821, 8.315, 19.367], [1.083, 10.393, 23.99], [-0.064, 5.146, 24.411], [2.336, 6.898, 22.408], [6.029, 4.659, 16.437], [7.588, 3.393, 16.628], [8.544, 3.022, 18.415], [4.782, 1.842, 19.214], [10.112, 10.394, 22.598], [0.954, 10.222, 18.692], [3.71, 8.734, 20.547], [4.861, 10.394, 22.602], [6.336, 6.893, 23.983], [2.377, 1.648, 24.366], [5.189, 8.643, 24.414], [4.892, 8.99, 18.736], [9.0, 1.645, 22.882], [3.517, 1.581, 20.798], [2.335, 3.399, 22.406], [7.587, 6.898, 22.396], [10.151, 6.988, 20.438], [7.964, 1.383, 16.148], [2.378, 8.647, 24.363], [3.749, 8.644, 22.892], [9.042, 8.674, 20.818], [4.279, 5.501, 17.136], [5.19, 5.144, 24.414], [7.629, 8.646, 24.351], [3.488, 5.009, 20.742], [2.201, 10.356, 20.319], [10.069, 1.557, 18.789], [-0.065, 8.643, 24.411], [4.861, 3.394, 22.602], [9.299, 6.971, 18.571], [6.337, 10.393, 23.984], [9.0, 8.644, 22.881], [8.998, 5.18, 20.795], [7.02, 7.178, 16.881], [5.939, 3.167, 19.968], [4.861, 6.893, 22.6], [3.748, 5.144, 22.893], [2.335, 10.4, 22.407], [4.556, 6.969, 18.664], [2.721, 8.739, 14.188], [0.998, 1.683, 20.288], [1.989, 10.422, 17.265], [2.966, 1.091, 16.34], [8.042, 7.192, 13.486], [7.506, 6.946, 18.455], [3.437, 10.633, 18.689], [5.873, 9.728, 17.088], [2.511, 7.927, 15.816], [0.627, 1.378, 16.999], [5.762, 2.039, 17.281], [3.038, 8.755, 17.325], [1.182, 6.995, 15.964], [4.242, 2.52, 14.52], [1.834, 2.507, 14.512], [10.022, 3.408, 13.527], [8.766, 10.584, 18.618], [1.535, 0.34, 14.168], [6.396, 0.69, 16.332], [3.53, 3.933, 16.104], [7.334, 5.962, 15.001], [2.453, 5.718, 18.075], [8.752, 5.01, 16.409], [0.163, 5.534, 17.448]]}, "run_times": ["melt and quench of 2 cells with the learned potential PET-MAD, 64 runs (168 atoms): 2,280 to 5,525 s each on 4 vCPUs (AMD EPYC, Intel Xeon).", "r²SCAN relaxation, 128 runs (168 atoms): 89 to 735 s each on 16 vCPUs (AMD EPYC, Intel Xeon).", "HSE06 single point, 4 runs (168 atoms): 454 to 712 s each on 16 vCPUs (AMD EPYC)."]}